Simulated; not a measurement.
{"material": "amorphous Sc₀.₇Mg₀.₃O₀.₈₂N₀.₃₅ on monolayer WS₂", "family": "amorphous insulators on monolayer channels", "design": {"channel": "WS2", "host": "Sc", "guest": "Mg", "share": 0.3, "nitrogen": 0.3}, "what": "one periodic stack of amorphous Sc₀.₇Mg₀.₃O₀.₈₂N₀.₃₅ and monolayer WS₂, with two interfaces", "formula": "Mg18Sc42W12H8N22O52S24", "method": "A stack is periodic, with one perfect trigonal prismatic sheet of 12 formula units between the two faces of a film of the insulator. The film was melted and quenched alone by the learned potential PET-MAD, with every mass set to 25 u, and four hydrogens on each face, which extra anions balance (two H₂O in an oxide). Restraints kept it within 21 Å, the anions apart, and each hydrogen on an anion near its face. That potential, with D3's dispersion, laid the sheet on the film and set the stack's height. Then r²SCAN+rVV10 relaxed its atoms for up to about eight steps at Γ, and r²SCAN at one other k-point lined up the sheet and the film's middle by the potentials at their atoms. The insulator's edges are medians over 6 cells of the glass alone, which PET-MAD quenched and r²SCAN relaxed. They are from PBE0 with 1/ε∞ of exact exchange, in one snapshot of PET-MAD's zero-point and 300 K vibrations. The sheet is cut from the 2H crystal, as r²SCAN+rVV10 relaxes that. Its edges are the free sheet's in HSE06, each moved as spin–orbit coupling moves r²SCAN's. The code is our DFT code, but for the crystal, the spin–orbit shifts and the glass's ε∞, which are VASP's.", "check_against_measurements": {"summary": "This method failed its check, against 20 barriers for holes by photoemission on MoS₂ and WS₂ of one or more layers. A change of insulator was 1.31 eV off (root mean square), where 0.5 was allowed and predicting no change gives 1.28. The values were 1.0 eV off, and the worst, one each of TiO₂ and ZnO, 2.5 eV. Three changes of channel on silica were 0.95 eV off, against 0.57. Six conduction edges by internal photoemission were from 0.4 eV too low to 1.4 eV too high. These figures are from before hydrogen was tethered to the anions in the melt. The channel's gap, which the barrier for electrons subtracts, is unchecked, as are the density, the permittivity and the bonds.", "properties": {}}, "caveats": ["The barriers rest on the dipoles of the film's faces, which the potential and the assumed amount of hydrogen set, and the standard errors leave that out. The potential feels no long-range field, and nothing keeps a film unpolarised. So a stack's barriers are for the film's middle, between faces whose own can differ by 2 eV. An insulator that is grown on a sheet may meet it quite differently, and its screening of the sheet's gap isn't included.", "A stack has a gap if r²SCAN gives it over 0.3 eV at its one k-point. The others are averaged in, and the mean is unsound if they are the majority.", "By our own rule, a cell is partly crystallised if its cations' strongest Bragg peak is over half a perfect crystal's. Glassy ones have 0.15 to 0.4 of it, and some lie between.", "The hybrid's gaps of these glasses can miss those of real films by about 2 eV either way. Silica's is 9.9 eV against a measured 8.9 (Afanas'ev and Stesmans, 2000).", "The quick quench leaves defects in some films, such as molecules of water, or silicon with under four anions."], "this_stack": {"electron_barrier_ev": 1.924, "hole_barrier_ev": 0.176, "r2scan_gap_at_one_k_point_ev": 1.571}, "mean_of_all_stacks": {"electron_barrier_ev": 2.375, "hole_barrier_ev": -0.275, "percent_with_a_gap": 100.0}, "partly_crystallised": false, "strongest_bragg_peak_of_the_cations": 0.195, "closest_pair_across_without_hydrogen": {"atoms": "S–O", "angstrom": 2.79}, "hydrogens_on_no_anion": 0, "oxygens_with_two_or_more_hydrogens": 0, "quench_ps": 14.7, "structure_from_learned_potential": {"lattice_angstrom": [[10.97, 0.0, 0.0], [-5.485, 9.5, 0.0], [0.0, 0.0, 25.004]], "sites_fractional": [["W", 0.1651, 0.6698, 0.0494], ["S", 0.8287, 0.3316, 0.9883], ["S", 0.8323, 0.3371, 0.1133], ["W", 0.3299, 0.0001, 0.0521], ["S", 0.9984, 0.669, 0.9858], ["S", 0.9979, 0.6684, 0.1118], ["W", 0.1651, 0.1692, 0.0518], ["S", 0.8304, 0.8354, 0.9886], ["S", 0.8331, 0.834, 0.1137], ["W", 0.3314, 0.501, 0.0506], ["S", 0.9976, 0.1669, 0.9894], ["S", 0.9987, 0.1706, 0.1145], ["W", 0.4977, 0.8335, 0.0521], ["S", 0.1654, 0.5015, 0.9879], ["S", 0.1626, 0.5033, 0.1113], ["W", 0.4977, 0.3365, 0.052], ["S", 0.1668, 0.0044, 0.9886], ["S", 0.163, 0.0005, 0.1137], ["W", 0.6648, 0.6676, 0.0511], ["S", 0.3313, 0.3342, 0.9887], ["S", 0.3311, 0.3361, 0.1142], ["W", 0.8328, 0.001, 0.0525], ["S", 0.4987, 0.6688, 0.9888], ["S", 0.4969, 0.6661, 0.1136], ["W", 0.6651, 0.168, 0.0523], ["S", 0.3353, 0.8377, 0.9887], ["S", 0.3294, 0.8327, 0.1139], ["W", 0.8309, 0.5014, 0.0495], ["S", 0.4961, 0.1683, 0.9917], ["S", 0.4976, 0.1681, 0.1145], ["W", 0.9985, 0.8352, 0.0498], ["S", 0.6622, 0.5004, 0.9881], ["S", 0.6668, 0.5026, 0.1135], ["W", 0.9969, 0.3345, 0.0507], ["S", 0.6666, 0.9997, 0.9911], ["S", 0.6653, 0.0013, 0.1148], ["O", 0.4672, 0.2816, 0.6685], ["Mg", 0.952, 0.809, 0.3323], ["Sc", 0.4637, 0.1209, 0.6218], ["O", 0.3653, 0.7898, 0.6237], ["O", 0.3247, 0.2981, 0.3313], ["Sc", 0.5932, 0.9907, 0.4972], ["Sc", 0.6826, 0.9838, 0.8683], ["Sc", 0.9859, 0.5168, 0.6496], ["Sc", 0.7772, 0.9894, 0.2771], ["Sc", 0.6665, 0.6766, 0.2973], ["N", 0.5744, 0.8045, 0.5375], ["Sc", 0.9766, 0.1819, 0.8243], ["O", 0.0462, 0.1335, 0.3932], ["Sc", 0.7056, 0.7247, 0.7185], ["N", 0.2007, 0.9053, 0.7129], ["Mg", 0.418, 0.6923, 0.2606], ["N", 0.9033, 0.5415, 0.7215], ["O", 0.65, 0.604, 0.7912], ["Sc", 0.6733, 0.0157, 0.7419], ["O", 0.6323, 0.2902, 0.3531], ["N", 0.1297, 0.1665, 0.6727], ["Sc", 0.0684, 0.5468, 0.468], ["O", 0.8129, 0.094, 0.4868], ["Sc", 0.2289, 0.1932, 0.5953], ["O", 0.1082, 0.9707, 0.295], ["O", 0.0927, 0.3605, 0.457], ["Sc", 0.2987, 0.5788, 0.6147], ["O", 0.2604, 0.0095, 0.5915], ["Mg", 0.1643, 0.1819, 0.4593], ["N", 0.2723, 0.7523, 0.2857], ["O", 0.8056, 0.1643, 0.3855], ["Mg", 0.4799, 0.423, 0.4956], ["Sc", 0.8213, 0.4558, 0.3397], ["Mg", 0.2396, 0.9091, 0.3139], ["Sc", 0.0556, 0.7234, 0.7566], ["O", 0.9391, 0.731, 0.8218], ["O", 0.6713, 0.8619, 0.6777], ["Mg", 0.2343, 0.5559, 0.7559], ["Sc", 0.7044, 0.3601, 0.5405], ["O", 0.4347, 0.0433, 0.8011], ["O", 0.4763, 0.5773, 0.4557], ["O", 0.1732, 0.5271, 0.6794], ["O", 0.9168, 0.8819, 0.7262], ["Sc", 0.3003, 0.0892, 0.8423], ["Sc", 0.5989, 0.0849, 0.3648], ["O", 0.6067, 0.1999, 0.4777], ["Sc", 0.3446, 0.8377, 0.8276], ["O", 0.3843, 0.0329, 0.3666], ["N", 0.4808, 0.6252, 0.3305], ["O", 0.0652, 0.7123, 0.5002], ["Mg", 0.0886, 0.3913, 0.2668], ["O", 0.983, 0.334, 0.6195], ["O", 0.9281, 0.88, 0.6037], ["Mg", 0.5611, 0.8149, 0.3603], ["O", 0.6982, 0.8613, 0.7877], ["O", 0.4125, 0.7713, 0.7571], ["Mg", 0.4662, 0.1568, 0.7367], ["O", 0.9775, 0.4686, 0.2981], ["Mg", 0.0432, 0.3023, 0.6943], ["O", 0.8259, 0.4317, 0.8507], ["N", 0.4005, 0.505, 0.8598], ["N", 0.6807, 0.5917, 0.6587], ["Mg", 0.5361, 0.4451, 0.6071], ["O", 0.2295, 0.9017, 0.8743], ["N", 0.5538, 0.0646, 0.6845], ["O", 0.4915, 0.8094, 0.8632], ["O", 0.9819, 0.1836, 0.282], ["Sc", 0.1367, 0.0445, 0.736], ["N", 0.7881, 0.8716, 0.3411], ["Sc", 0.3583, 0.478, 0.379], ["N", 0.6739, 0.5436, 0.5369], ["O", 0.8026, 0.0431, 0.5989], ["Sc", 0.8935, 0.0, 0.661], ["Sc", 0.3114, 0.8706, 0.424], ["Sc", 0.0465, 0.3384, 0.5404], ["N", 0.278, 0.4937, 0.2275], ["Sc", 0.6618, 0.7075, 0.494], ["O", 0.8048, 0.6149, 0.3146], ["Sc", 0.3916, 0.1248, 0.4961], ["Mg", 0.0625, 0.713, 0.8741], ["Sc", 0.0112, 0.3081, 0.3827], ["N", 0.6511, 0.7956, 0.2362], ["O", 0.6053, 0.9756, 0.3059], ["O", 0.179, 0.4438, 0.3431], ["Mg", 0.3637, 0.8624, 0.6984], ["O", 0.3931, 0.5045, 0.7497], ["Sc", 0.0254, 0.8277, 0.4504], ["N", 0.0945, 0.7746, 0.3791], ["Sc", 0.5838, 0.8968, 0.6102], ["O", 0.4544, 0.2697, 0.5581], ["O", 0.0806, 0.0558, 0.8121], ["Sc", 0.3328, 0.3443, 0.6992], ["O", 0.2017, 0.9995, 0.462], ["O", 0.3269, 0.2176, 0.764], ["Sc", 0.6981, 0.4293, 0.6928], ["N", 0.3783, 0.2728, 0.445], ["Sc", 0.4344, 0.2362, 0.3735], ["N", 0.0966, 0.1759, 0.5385], ["N", 0.1498, 0.6508, 0.8106], ["Sc", 0.8952, 0.0005, 0.5361], ["O", 0.0456, 0.3399, 0.8763], ["N", 0.8591, 0.864, 0.4694], ["N", 0.205, 0.5732, 0.5436], ["Sc", 0.4738, 0.3999, 0.8076], ["Sc", 0.8372, 0.9943, 0.4121], ["Sc", 0.5081, 0.6879, 0.8067], ["N", 0.7597, 0.385, 0.6204], ["O", 0.2539, 0.6594, 0.4235], ["Sc", 0.1429, 0.6204, 0.3456], ["Sc", 0.1234, 0.1452, 0.3167], ["Mg", 0.9959, 0.4428, 0.8209], ["O", 0.468, 0.2658, 0.8629], ["O", 0.8672, 0.9949, 0.874], ["O", 0.0346, 0.6966, 0.6111], ["O", 0.619, 0.3446, 0.7685], ["Sc", 0.2137, 0.7758, 0.5581], ["O", 0.8494, 0.1412, 0.699], ["Sc", 0.6556, 0.2451, 0.8365], ["Mg", 0.1024, 0.8863, 0.6396], ["Mg", 0.8033, 0.2612, 0.4535], ["O", 0.368, 0.9086, 0.5042], ["Mg", 0.788, 0.5372, 0.7993], ["O", 0.892, 0.3895, 0.5148], ["N", 0.5345, 0.917, 0.4206], ["O", 0.6082, 0.107, 0.8976], ["O", 0.5978, 0.0905, 0.576], ["N", 0.7638, 0.1389, 0.81], ["Sc", 0.8842, 0.8776, 0.8176], ["Sc", 0.7699, 0.1966, 0.6326], ["O", 0.3452, 0.4183, 0.6178], ["Sc", 0.8239, 0.6612, 0.5979], ["Mg", 0.3847, 0.6784, 0.4865], ["O", 0.0758, 0.3496, 0.7714], ["O", 0.9317, 0.4467, 0.4058], ["H", 0.2081, 0.7192, 0.2526], ["H", 0.2686, 0.4965, 0.1872], ["H", 0.3279, 0.437, 0.2321], ["H", 0.6658, 0.7854, 0.1966], ["H", 0.4371, 0.5244, 0.8982], ["H", 0.0142, 0.3262, 0.9128], ["H", 0.5372, 0.0922, 0.9233], ["H", 0.2941, 0.4634, 0.8636]]}, "structure_after_r2scan": {"lattice_angstrom": [[10.97, 0.0, 0.0], [-5.485, 9.5, 0.0], [0.0, 0.0, 25.004]], "sites_fractional": [["W", 0.1813, 0.6761, 0.0513], ["S", 0.8446, 0.339, 0.9895], ["S", 0.8476, 0.3428, 0.1152], ["W", 0.3469, 0.0086, 0.0536], ["S", 0.0138, 0.6754, 0.9881], ["S", 0.0142, 0.6748, 0.1141], ["W", 0.1805, 0.1752, 0.0534], ["S", 0.8466, 0.8417, 0.99], ["S", 0.8489, 0.841, 0.1158], ["W", 0.3465, 0.5081, 0.0525], ["S", 0.0137, 0.1735, 0.9904], ["S", 0.0143, 0.1767, 0.1161], ["W", 0.5138, 0.8412, 0.0534], ["S", 0.1808, 0.5082, 0.989], ["S", 0.1786, 0.5098, 0.1141], ["W", 0.5137, 0.3428, 0.0537], ["S", 0.1821, 0.0107, 0.9902], ["S", 0.1792, 0.0073, 0.1159], ["W", 0.6808, 0.675, 0.0531], ["S", 0.3471, 0.341, 0.9904], ["S", 0.3468, 0.3423, 0.1159], ["W", 0.8482, 0.0077, 0.0537], ["S", 0.5144, 0.6756, 0.9901], ["S", 0.5123, 0.6734, 0.1154], ["W", 0.6801, 0.1744, 0.0534], ["S", 0.3501, 0.8445, 0.9899], ["S", 0.3459, 0.8402, 0.1157], ["W", 0.8467, 0.5079, 0.0517], ["S", 0.5131, 0.1772, 0.9921], ["S", 0.5138, 0.1753, 0.1166], ["W", 0.0142, 0.8422, 0.0521], ["S", 0.6786, 0.508, 0.9898], ["S", 0.6826, 0.5093, 0.1158], ["W", 0.0131, 0.3415, 0.0522], ["S", 0.6825, 0.0072, 0.9915], ["S", 0.6807, 0.0078, 0.1164], ["O", 0.4634, 0.2801, 0.668], ["Mg", 0.9519, 0.8056, 0.3313], ["Sc", 0.4611, 0.1208, 0.6207], ["O", 0.3609, 0.7912, 0.6232], ["O", 0.3183, 0.2914, 0.3292], ["Sc", 0.5912, 0.9909, 0.4971], ["Sc", 0.6774, 0.9815, 0.8643], ["Sc", 0.9825, 0.5147, 0.648], ["Sc", 0.7744, 0.9881, 0.2788], ["Sc", 0.6672, 0.676, 0.2974], ["N", 0.567, 0.8007, 0.5385], ["Sc", 0.9744, 0.1853, 0.8255], ["O", 0.0429, 0.1313, 0.3929], ["Sc", 0.6968, 0.7219, 0.7184], ["N", 0.1962, 0.9052, 0.7145], ["Mg", 0.4176, 0.6894, 0.2604], ["N", 0.9004, 0.5351, 0.7221], ["O", 0.6453, 0.6073, 0.7929], ["Sc", 0.6703, 0.0175, 0.7404], ["O", 0.6298, 0.2847, 0.3491], ["N", 0.1252, 0.1629, 0.6719], ["Sc", 0.0629, 0.548, 0.4668], ["O", 0.8111, 0.0949, 0.4875], ["Sc", 0.227, 0.192, 0.5941], ["O", 0.1067, 0.9668, 0.294], ["O", 0.0873, 0.3626, 0.4568], ["Sc", 0.2986, 0.5809, 0.6132], ["O", 0.2577, 0.0073, 0.5928], ["Mg", 0.1639, 0.1736, 0.4577], ["N", 0.2715, 0.7498, 0.2852], ["O", 0.803, 0.1616, 0.3851], ["Mg", 0.4761, 0.4219, 0.4946], ["Sc", 0.819, 0.4503, 0.337], ["Mg", 0.2394, 0.907, 0.3134], ["Sc", 0.0478, 0.7212, 0.7559], ["O", 0.9335, 0.7305, 0.8221], ["O", 0.6659, 0.8619, 0.6787], ["Mg", 0.2287, 0.5546, 0.7542], ["Sc", 0.7005, 0.3585, 0.5396], ["O", 0.4341, 0.0469, 0.802], ["O", 0.4715, 0.5754, 0.4551], ["O", 0.1702, 0.525, 0.6777], ["O", 0.9094, 0.8816, 0.7283], ["Sc", 0.2932, 0.088, 0.8409], ["Sc", 0.5956, 0.0805, 0.3655], ["O", 0.6044, 0.1973, 0.4754], ["Sc", 0.3383, 0.8378, 0.8248], ["O", 0.3815, 0.0295, 0.3674], ["N", 0.48, 0.6191, 0.3302], ["O", 0.0672, 0.7172, 0.4996], ["Mg", 0.0869, 0.3875, 0.267], ["O", 0.9786, 0.3321, 0.6179], ["O", 0.9244, 0.8787, 0.6043], ["Mg", 0.5578, 0.8086, 0.3611], ["O", 0.6905, 0.8647, 0.79], ["O", 0.4063, 0.7703, 0.7561], ["Mg", 0.4608, 0.1564, 0.7364], ["O", 0.9782, 0.4696, 0.2953], ["Mg", 0.0399, 0.3009, 0.6927], ["O", 0.8175, 0.4302, 0.8514], ["N", 0.3885, 0.5031, 0.859], ["N", 0.6791, 0.5911, 0.6595], ["Mg", 0.5337, 0.444, 0.6068], ["O", 0.2252, 0.8994, 0.8742], ["N", 0.5498, 0.0652, 0.6847], ["O", 0.4814, 0.8087, 0.8627], ["O", 0.9771, 0.1793, 0.2808], ["Sc", 0.1304, 0.0445, 0.7364], ["N", 0.7875, 0.8696, 0.3413], ["Sc", 0.3563, 0.471, 0.3792], ["N", 0.6703, 0.5432, 0.5369], ["O", 0.7981, 0.0403, 0.5989], ["Sc", 0.8882, 0.9973, 0.6609], ["Sc", 0.3043, 0.8672, 0.4246], ["Sc", 0.0449, 0.3388, 0.5386], ["N", 0.2806, 0.4821, 0.2302], ["Sc", 0.6566, 0.7064, 0.4944], ["O", 0.8037, 0.6121, 0.3142], ["Sc", 0.3926, 0.1262, 0.4934], ["Mg", 0.0598, 0.7101, 0.8712], ["Sc", 0.0099, 0.3058, 0.3832], ["N", 0.651, 0.7956, 0.2357], ["O", 0.5999, 0.9688, 0.307], ["O", 0.1767, 0.4408, 0.343], ["Mg", 0.3593, 0.8633, 0.6975], ["O", 0.3908, 0.5051, 0.7484], ["Sc", 0.0215, 0.8275, 0.4498], ["N", 0.093, 0.7727, 0.3795], ["Sc", 0.58, 0.8968, 0.61], ["O", 0.4519, 0.2677, 0.5567], ["O", 0.077, 0.0553, 0.8133], ["Sc", 0.3285, 0.3433, 0.6978], ["O", 0.1981, 0.0001, 0.4615], ["O", 0.3212, 0.2169, 0.7637], ["Sc", 0.6956, 0.427, 0.693], ["N", 0.3793, 0.2748, 0.4418], ["Sc", 0.4333, 0.2338, 0.3701], ["N", 0.0965, 0.1754, 0.5369], ["N", 0.1434, 0.6484, 0.8086], ["Sc", 0.8939, 0.0009, 0.5362], ["O", 0.0321, 0.3458, 0.8761], ["N", 0.8549, 0.8628, 0.4704], ["N", 0.2014, 0.5734, 0.5431], ["Sc", 0.4662, 0.3998, 0.8072], ["Sc", 0.8333, 0.9927, 0.4124], ["Sc", 0.5, 0.6878, 0.8063], ["N", 0.7568, 0.3864, 0.6197], ["O", 0.2507, 0.6582, 0.4231], ["Sc", 0.1405, 0.6172, 0.3449], ["Sc", 0.118, 0.1399, 0.3158], ["Mg", 0.9805, 0.4379, 0.8144], ["O", 0.4583, 0.2643, 0.8633], ["O", 0.8622, 0.9971, 0.8744], ["O", 0.0328, 0.6969, 0.6112], ["O", 0.6126, 0.3453, 0.7694], ["Sc", 0.2132, 0.7797, 0.5581], ["O", 0.8461, 0.1414, 0.6981], ["Sc", 0.6457, 0.243, 0.8379], ["Mg", 0.0993, 0.8865, 0.6401], ["Mg", 0.8024, 0.2606, 0.453], ["O", 0.3669, 0.9127, 0.5037], ["Mg", 0.7793, 0.5369, 0.8005], ["O", 0.8884, 0.3914, 0.5137], ["N", 0.5342, 0.9122, 0.4216], ["O", 0.5983, 0.0995, 0.8994], ["O", 0.5968, 0.093, 0.5753], ["N", 0.7629, 0.1452, 0.8095], ["Sc", 0.8785, 0.8775, 0.8172], ["Sc", 0.7676, 0.1961, 0.6313], ["O", 0.3415, 0.4163, 0.617], ["Sc", 0.8222, 0.6603, 0.5975], ["Mg", 0.3809, 0.6771, 0.4855], ["O", 0.0733, 0.3469, 0.7702], ["O", 0.9298, 0.4457, 0.4034], ["H", 0.2072, 0.7147, 0.2521], ["H", 0.2881, 0.4643, 0.191], ["H", 0.328, 0.4342, 0.2494], ["H", 0.6751, 0.7829, 0.1976], ["H", 0.422, 0.5202, 0.8976], ["H", 0.9772, 0.3335, 0.9078], ["H", 0.5021, 0.0493, 0.9113], ["H", 0.2832, 0.4683, 0.8615]]}, "definitions": "The barrier for holes is the channel's valence edge less the insulator's, and that for electrons is the insulator's conduction edge less the channel's. By our own rule, the glass's valence edge passes over one filled level for every 20 anions, which in oxides usually puts it 0.2 to 0.7 eV under the highest, and with nitrogen can put it further. Its conduction edge passes over up to as many empty levels that are spread over fewer than ten atoms.", "run_times": ["r²SCAN and HSE06 on the channel in our DFT code, 2 runs (3 to 12 atoms): 22 to 28 s each on 16 vCPUs (AMD EPYC, Intel Xeon).", "melt, quench and vibrations of the glass with PET-MAD, 6 runs (115 atoms): 1,819 to 2,523 s each on 4 vCPUs (AMD EPYC).", "r²SCAN relaxation of the glass in our DFT code, 6 runs (115 atoms): 99 to 1,086 s each on 16 vCPUs (AMD EPYC, Intel Xeon).", "levels of the glass in our DFT code, once with HSE06 and twice with dielectric-dependent PBE0, 6 runs (115 atoms): 257 to 547 s each on 16 vCPUs (AMD EPYC).", "melt and quench of the film with PET-MAD, 16 runs (142 atoms): 1,561 to 2,789 s each on 4 vCPUs (AMD EPYC).", "relaxation of the sheet on the film with PET-MAD and D3, 16 runs (178 atoms): 333 to 704 s each on 4 vCPUs (AMD EPYC).", "r²SCAN+rVV10 relaxation of the stack in our DFT code, 16 runs (178 atoms): 73 to 138 s each on 16 vCPUs (AMD EPYC, Intel Xeon)."]}